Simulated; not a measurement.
{"film": "amorphous In–Ga–Zn oxide (In:Ga:Zn = 1:3:6)", "defect": "one added H", "method": "Plane-wave PAW DFT in VASP 6.6.1, with the potentials In_d, Ga_d_GW, Zn, O and H, at 450 eV, in a periodic amorphous cell of about 72 metal atoms, made self-consistent at the one k-point (¼, ¼, ¼). Each run begins with a rough one in PBEsol, which in a charged cell gives a BRMIX warning, as it starts from neutral atoms. Every run is a single point at a structure that r²SCAN relaxed in our DFT code, in a cell that a learned potential had quenched. A defect's structure is a minimum from a search about one site. It needn't be the lowest there, nor its charge the stable one. The cell has one defect for about 100 O, and a uniform background cancels any charge. Its O are matched to the perfect film's by the least movement, which also names any vacant site, and a distance from the defect is from the nearest of that site and its H. r²SCAN and LAK are meta-GGAs, and HSE06 is a screened hybrid. A shift is a core electron's binding energy, as XPS sees it, less its element's mean in the perfect cell. An initial-state shift has no hole, and is that of the depth of r²SCAN's 1s level, for the metals too. A shift with the hole comes from the cost in total energy of taking an electron from one atom's O 1s, In 3d, Ga 2p or Zn 2p shell and out of the cell, while the valence electrons relax, without spin, and the atoms and the other core electrons are held. That cost less the 1s level's depth is set against its mean over eight O, or two atoms of that metal, drawn at random from the perfect cell, and the difference is added to the initial-state shift. A defect's cell is aligned with the perfect one on the levels of the half of the atoms that lie furthest from the defect. The atoms described are any hydroxyl's O, the nearest metal to any H on metal and, where electrons are trapped, the nearby metal or pair of metals whose spheres gain most s electrons in r²SCAN. Beside an H, those must also match the metals that hold the electrons in our DFT code. If that leaves no O or no metal, the most changed one is added, which is that within 4 Å whose 1s level the defect moves most, up or down. In, Ga and Zn count as bonded to O within 2.65, 2.35 and 2.5 Å, and to H within 2.45, 2.2 and 2.25, and H to O within 1.3.", "film's_making": "The film is modelled by 8 cubic, periodic and stoichiometric cells of 154 atoms, with no surface and no hydrogen of their own. A learned potential cooled each from a melt, at 10 K/ps from 1,900 to 700 K, at no pressure. r²SCAN relaxed the cells to zero pressure, though a cube keeps a shear stress of about 1 GPa, and aged them: it put a vacancy (neutral, and +2) or a proton at each O, or a hydride beside each metal atom, relaxed, undid that and relaxed again, and kept any form that was over 0.04 eV lower with no O–O or metal–metal bond. A wider search can still find lower ones. A sputtered or ALD film isn't made so, and its structure may differ.", "known_errors": "An initial-state shift can have the wrong sign beside a defect: in our first 450 or so defects, r²SCAN's hole added 0.4 to 1.0 eV at a hydroxyl, and took 0.3 to 1.0 eV from a metal with trapped electrons, 0.2 ± 0.1 from a hydride's metal and 0.1 ± 0.2 from an O beside a vacancy. Beside a charged defect that was alone, with no free carriers, the shifts would be roughly 0.2 eV higher for each positive charge and lower for each negative one, which can be 100% of them, and that isn't added. The few drawn atoms leave the zero of the shifts with a hole unsure by about 0.04 eV, or 8% of a shift of 0.5 eV. In five defects' cells, a cutoff of 600 eV or four k-points moved r²SCAN's shifts by at most 0.01 eV, or 2% of their mean size. Between gases, such shifts were within about 5% of those of PySCF with all electrons, though each metal had only two or three gases. No larger cell was tried, and no second code has repeated a film.", "lab_check": "Against hydroxyls' measured O 1s shifts in eight crystalline hydroxides and oxyhydroxides, r²SCAN's were 14% (0.16 eV) off on average, mostly too small, which passes our bar of 25%. LAK's and HSE06's were 12% off. In amorphous InGaZnO₄, ZnGa₂O₄ and ZnAl₂O₄, seven separations of O 1s from a metal's line, less the same in that metal's own oxide, were 92% (0.23 eV) off in r²SCAN, which misses that bar, though the sources themselves scatter by 0.1 to 0.3 eV. The shifts of metal–metal bonds in GaSe and InSe had the right sign and were 33% too small, but are too few for a test. No shift at a vacancy or a hydride was checked.", "series": "XPS shifts: added H atoms in amorphous In–Ga–Zn oxide (In:Ga:Zn = 1:3:6)", "cell": {"name": "cell 3, site 112", "atoms_with_no_defect": "In7 Ga21 Zn42 O84", "side_Å": 12.53, "film's_density_g/cm³": 5.44}, "charge": "+1", "hydrogen_is": "a hydroxyl", "atoms_within_4_Å_of_the_defect_or_described_below,_by_their_numbers_in_this_cell,_xyz_in_Å": "H 154: 0.00 0.00 0.00; O 79: 0.83 0.05 -0.57; O 121: -1.25 0.14 1.07; Zn 33: 1.89 1.43 0.22; Ga 25: 1.42 -1.51 -1.38; Zn 66: -0.68 -1.27 2.21; Zn 31: -0.91 1.76 1.93; Zn 54: -1.41 -0.97 -2.28; O 122: 1.42 -2.59 0.16; O 102: 0.83 2.43 1.50; O 85: -1.30 0.97 -2.50; Zn 68: -2.97 -0.35 0.33; O 77: 1.13 -1.15 2.64; O 109: 0.13 -2.10 -2.51; O 112: -2.53 -1.92 -0.89; O 114: 1.25 2.69 -1.44; Ga 22: 0.29 1.79 -2.83; Ga 27: 2.36 -2.07 1.70; Zn 44: 0.14 3.67 -0.06; Zn 30: -2.56 2.27 -1.65; O 123: -1.71 3.47 -0.40; O 128: 3.03 -1.21 -2.18", "atoms": [{"line": "O 1s of atom 79", "is": "a hydroxyl's O", "neighbours_(and_how_many_O_each_metal_has)": "Ga at 1.86 Å (4 O), Zn at 1.91 Å (4 O); H at 1.005 Å", "from_the_defect_Å": 1.0, "in_the_perfect_film": "Ga at 1.82 Å (4 O), Zn at 1.90 Å (4 O), Ga at 2.06 Å (5 O)", "moved_from_there_Å": 0.56, "initial-state_shift_in_r²SCAN_eV": 0.73, "of_which_the_change_from_the_perfect_film_eV": 1.08, "shift_with_the_hole_eV": {"r²SCAN": 1.42, "LAK": 1.54, "HSE06": 1.44}}, {"line": "Zn 2p of atom 31", "is": "the most changed metal within 4 Å", "neighbours": "O at 1.86, 1.87 and 1.92 Å; nearest metal Zn at 2.96 Å", "from_the_defect_Å": 2.77, "in_the_perfect_film": "O at 1.83, 1.89 and 1.90 Å; nearest metal Zn at 2.96 Å", "moved_from_there_Å": 0.06, "initial-state_shift_in_r²SCAN_eV": 0.61, "of_which_the_change_from_the_perfect_film_eV": 0.36, "shift_with_the_hole_eV": {"r²SCAN": 0.49, "LAK": 0.46, "HSE06": 0.53}}], "other_atoms_within_4_Å": {"columns": "the atom (and its neighbours), its distance from the defect in Å, its initial-state shift in r²SCAN, and the change in that from the perfect film, in eV", "rows": ["O 121 (Zn3) 1.65 0.15 0.64", "Zn 33 (4 O) 2.39 0.37 0.19", "Ga 25 (4 O) 2.49 0.03 0.34", "Zn 66 (3 O) 2.64 0.56 0.28", "Zn 54 (4 O) 2.85 0.17 0.04", "O 122 (Ga3) 2.95 0.63 -0.01", "O 102 (InZn3) 2.97 0.10 0.06", "O 85 (GaZn2, was GaZn3) 2.98 0.04 0.03", "Zn 68 (4 O) 3.01 -0.47 0.18", "O 77 (GaZn2) 3.09 -0.07 0.02", "O 109 (GaZn2) 3.27 -0.14 0.19", "O 112 (GaZn3) 3.30 0.10 -0.01", "O 114 (Ga2Zn2) 3.30 0.88 0.43", "Ga 22 (4 O, was 5 O) 3.36 0.17 0.18", "Ga 27 (4 O) 3.57 -0.05 0.00", "Zn 44 (4 O) 3.68 0.24 0.12", "Zn 30 (4 O) 3.80 -0.11 -0.04", "O 123 (GaZn2) 3.89 0.23 0.03", "O 128 (InGaZn) 3.93 -0.06 0.18"]}, "initial-state_shifts_in_r²SCAN_of_the_cell's_83_O_other_than_a_hydroxyl's": {"mean_change_from_the_perfect_film_of_the_10_within_4_Å_eV": 0.16, "greatest_eV": {"here": 1.15, "at_the_same_sites_in_the_perfect_film": 1.12}, "number_over_+0.8_eV": {"here": 2, "at_the_same_sites_in_the_perfect_film": 1}}, "rough_addition_to_the_shifts_beside_the_defect_if_it_were_alone,_with_no_background_or_free_carriers,_as_a_point_charge_in_the_film's_calculated_static_permittivity_eV": 0.23, "mean_seconds_for_one_hole_on_16_vCPUs,_with_the_last_two_starting_from_r²SCAN's_orbitals": {"the start in PBEsol": 200, "r²SCAN": 252, "LAK": 340, "HSE06": 2206}, "run_times": ["r²SCAN ground state, with core levels and field gradients, in VASP, 2 runs (154 to 155 atoms): 355 to 480 s each on 16 vCPUs (AMD EPYC, Intel Xeon).", "single points with a core hole in r²SCAN, then LAK, then HSE06, in VASP, 2 runs (155 atoms): 2,943 to 3,057 s each on 16 vCPUs (AMD EPYC, Intel Xeon).", "LAK ground state, with core levels and field gradients, in VASP (155 atoms): 543 s on 16 vCPUs (Intel Xeon).", "HSE06 ground state, with core levels and field gradients, in VASP (155 atoms): 1,997 s on 16 vCPUs (Intel Xeon)."]}